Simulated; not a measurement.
{"formula": "Ag3ZnIn", "space_group": "P-1", "property": "relaxed structure and formation energy", "method": {"name": "r²SCAN", "program": "dft", "known_error": "On alloys and other crystals with few anions or none in our tests, it missed measured formation enthalpies by 0.05 eV per atom and volumes by 1.5% on average. Its competing phases and elements may have used any of our builds. Put on one zero, their energies agreed within 0.13 meV per atom in nine of ten, but about one magnetic run in fifty ended in another state."}, "notes": ["A learned potential took the relaxation's first steps, and DFT finished it. No distortion of lower symmetry was looked for, except any that an order of spins or orbitals brings, so the crystal may be unstable against one.", "The hull is built from a list of measured and predicted phases of these elements, in the same method. Most of those were relaxed by a learned potential and then loosely by DFT, which in a few left the potential's cell as it was.", "In our tests the cohesive energies of 22 transition metals missed by 0.4 eV per atom on average, and a compound carries its elements' errors in proportion.", "The states at the Fermi level are averaged over about 0.1 eV.", "A label such as Ag1 counts that element's sites, in the structure's order.", "The formation energy is relative to fcc Ag, hcp Zn and tetragonal In.", "Our list of phases has no other structure of this formula, so none was compared."], "structure": {"cell": {"a": 5.163, "b": 5.186, "c": 7.441, "alpha": 76.32, "beta": 75.67, "gamma": 68.33}, "sites": [["Ag", "2i", 0.029, 0.2679, 0.3981], ["Ag", "2i", 0.2851, 0.2819, 0.0086], ["Ag", "2i", 0.4617, 0.2213, 0.6175], ["Zn", "2i", 0.4054, 0.7064, 0.7536], ["In", "2i", 0.1065, 0.7967, 0.1842]], "relaxed_in": "r²SCAN", "before_relaxation": {"source": "a calculated one from the Alexandria database", "space_group": "P-1", "cell": {"a": 5.208, "b": 5.223, "c": 7.535, "alpha": 76.72, "beta": 75.7, "gamma": 69.12}, "sites": [["Ag", "2i", 0.0306, 0.2663, 0.3972], ["Ag", "2i", 0.2834, 0.2803, 0.0068], ["Ag", "2i", 0.4604, 0.2242, 0.6147], ["Zn", "2i", 0.4012, 0.7105, 0.7572], ["In", "2i", 0.1103, 0.7932, 0.1849]]}}, "values": {"formation_energy_eV_per_atom": -0.018, "energy_above_hull_meV_per_atom": 36, "cohesive_energy_eV_per_atom": 2.51, "band_gap_eV": 0.0, "states_at_fermi_level_per_eV_per_atom": 0.23, "unenhanced_sommerfeld_coefficient_mJ_per_K2_per_mol_of_atoms": 0.53, "density_g_per_cm3": 9.45, "volume_Å3_per_atom": 17.71, "magnetic_order": "none", "dimensions_of_bonding": 3, "is_polar": false, "nearest_neighbours_Å": {"Ag–Zn": 2.65, "Ag–In": 2.91}, "neighbours": {"Ag1": "2 Zn at 2.70 and 2.90 Å, 7 Ag at 2.87 to 3.05 Å and 3 In (1 at 2.94, 1 at 2.98 and 1 at 3.08 Å) [cuboctahedron]", "Ag2": "2 Zn at 2.69 and 2.70 Å, 4 Ag at 2.87 to 2.99 Å and 4 In at 2.91 to 3.03 Å", "Ag3": "3 Zn (1 at 2.65, 1 at 2.72 and 1 at 2.82 Å), 7 Ag at 2.88 to 3.11 Å and 2 In at 2.93 and 2.96 Å", "Zn": "7 Ag at 2.65 to 2.90 Å and 3 In (1 at 2.92, 1 at 2.96 and 1 at 3.26 Å)", "In": "9 Ag at 2.91 to 3.08 Å, 3 Zn (1 at 2.92, 1 at 2.96 and 1 at 3.26 Å) and 1 In at 3.20 Å"}, "shortest_distances_of_other_pairs_Å": {"Zn–Zn": 3.94}, "lowest_mixture_of_other_formulas": [{"formula": "Ag3In", "space_group": "Pmmn", "share_of_atoms": 0.526, "formation_energy_eV_per_atom": -0.054, "structure_is_by_analogy": true}, {"formula": "Ag6Zn7", "space_group": "R-3m", "share_of_atoms": 0.371, "formation_energy_eV_per_atom": -0.052, "structure_is_from": "Alexandria"}, {"formula": "AgIn2", "space_group": "Fm-3m", "share_of_atoms": 0.103, "formation_energy_eV_per_atom": -0.066, "structure_is_by_analogy": true}], "energy_above_that_mixture_meV_per_atom": 36}, "notes_on_the_results": {"notes": ["The AgIn₂ in the mixture lies 19 meV per atom below a measured form, which is in space group I4/mcm (COD 1509415).", "The relaxed crystal is itself among the listed phases, one from Alexandria.", "No lower state came from starting with parallel spins."]}, "run_times": {"relaxation_and_ground_state": ["The learned potential PET-MAD, first guess at the structure, which DFT may not use (10 atoms): 11 s on 4 vCPUs (AMD EPYC).", "r²SCAN single point (10 atoms, 60 k-points, spin-polarised): 19 s on 4 vCPUs (AMD EPYC).", "r²SCAN single point, 4 runs (10 atoms): from 6 s (192 k-points, light settings) to 17 s (540 k-points) on 16 vCPUs (AMD EPYC), summing to 44 s.", "r²SCAN relaxation, 2 runs (10 atoms, 6 steps): 18 s (245 k-points) and 40 s (540 k-points) on 16 vCPUs (AMD EPYC).", "r²SCAN single point with band energies (10 atoms, 280 k-points, bands at 621 k-points): 22 s on 16 vCPUs (AMD EPYC).", "Together these used 35 vCPU-minutes."]}}